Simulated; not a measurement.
{"formula": "C6H7Cl2N", "space_group": "P-1", "property": "refractive index and optical absorption", "method": {"name": "r²SCAN+rVV10 by independent particles, moved to HSE06's gap, without excitons, local fields, phonons or spin–orbit coupling", "program": "dft", "known_error": "In our tests on three crystals of molecules or rare-gas atoms the refractive index was 6 to 9% too high, partly because their relaxed cells are denser than the measured ones."}, "notes": ["Local fields, which are strong in a molecule or a molecular ion, would lower the index most along its bonds, and can halve the birefringence.", "The onsets rest on HSE06's gap, which is too narrow in such crystals, and leave out excitons, which lower a real edge and so take back much of that error, or reverse it. In our two tests, that gap lay 0.3 and 0.4 eV above the measured edge of absorption.", "The remaining notes are on the crystal's structure and ground state.", "In a crystal of molecules, the gap in r²SCAN+rVV10 was typically 35 to 45% narrower than by G₀W₀ in our tests."], "values": {"refractive_index_at_long_wavelengths": 1.78, "electronic_permittivity": 3.18, "refractive_index_at_589_nm": 1.82, "refractive_index_at_589_nm_by_polarisation": {"at 30° from a": 1.6, "at 40° from c": 1.92, "at 13° from b": 1.93}, "birefringence_at_long_wavelengths": 0.302, "birefringence_at_589_nm": 0.33, "abbe_number": 26, "onset_of_direct_absorption_at_1_per_μm_eV": 3.78, "onset_above_band_gap_eV": 0.01, "onset_of_direct_absorption_at_10_per_μm_eV": 5.05, "direct_absorption_at_589_nm_per_μm": 0, "efficiency_of_an_ideal_solar_cell_0.5_μm_thick_by_direct_absorption_percent": 0.3}, "structure": {"cell": {"a": 6.809, "b": 7.405, "c": 7.414, "alpha": 70.96, "beta": 76.99, "gamma": 72.5}, "sites": [["C", "2i", 0.1439, 0.1863, 0.2168], ["C", "2i", 0.2071, 0.1143, 0.0577], ["C", "2i", 0.2513, 0.4759, 0.0416], ["C", "2i", 0.2928, 0.2275, 0.8852], ["C", "2i", 0.317, 0.411, 0.8792], ["C", "2i", 0.3581, 0.1701, 0.702], ["H", "2i", 0.0734, 0.1081, 0.3544], ["H", "2i", 0.1129, 0.4211, 0.3212], ["H", "2i", 0.1878, 0.9702, 0.0726], ["H", "2i", 0.2618, 0.6152, 0.0514], ["H", "2i", 0.2592, 0.2754, 0.5967], ["H", "2i", 0.3838, 0.5015, 0.7466], ["H", "2i", 0.5198, 0.1757, 0.6459], ["N", "2i", 0.1653, 0.3638, 0.204], ["Cl", "2i", 0.1675, 0.6732, 0.4062], ["Cl", "2i", 0.3343, 0.9305, 0.7207]], "relaxed_in": "r²SCAN+rVV10", "starting_structure": "a measured one from the Crystallography Open Database"}, "ground_state": {"method": "r²SCAN+rVV10", "program": "dft", "energy_above_hull_meV_per_atom": 189, "magnetic_order": "none"}, "notes_on_the_results": {"notes": ["Every transition is moved up by 0.91 eV, which makes the least direct gap 3.78 eV, as in HSE06. That is also its band gap, to within 0.02 eV.", "The transition across r²SCAN+rVV10's least direct gap, at Γ, is weak: its Kane energy 2|p|²/m is 0.25 eV, as a mean over polarisations. The first transition at that point whose mean Kane energy is 1 eV or more lies 2.47 eV higher.", "Some polarisation reaches 1 per μm at 3.78 eV, and at 4.10 eV all of them do, a spread of 0.32 eV. The first polarisation lies at 48° from a and the last at 24° from a, 72° apart.", "Up to 11 eV, the mean ε₂, smoothed by 0.1 eV, has peaks of 2.5 at 5.6 eV, 4.8 at 6.4 eV, 1.9 at 7.3 eV and 3.4 at 10.4 eV."]}, "run_times": {"this_property": ["HSE06 single point with band energies (32 atoms, 36 k-points, bands at 7 k-points): 23 s on 16 vCPUs (AMD EPYC).", "r²SCAN+rVV10 single point with independent-particle optics (32 atoms, 60 k-points, 130 bands, k·p interpolation between the k-points): 23 s on 16 vCPUs (AMD EPYC).", "r²SCAN+rVV10 single point with independent-particle optics (32 atoms, 60 k-points, 1 k-point for the optics, 46 empty bands): 17 s on 16 vCPUs (AMD EPYC).", "Together these used 17 vCPU-minutes."]}}